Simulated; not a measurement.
{"formula": "NbVSe4", "space_group": "P-6m2", "property": "magnetocrystalline anisotropy and orbital moments", "method": {"name": "r²SCAN with spin–orbit coupling, in the projected form, by second variation, summed by tetrahedra", "program": "dft", "known_error": "On 20 ferromagnetic metals in our tests, given their measured structures and orders, it had the measured easy direction for 16 and the anisotropy constant within a factor of two for 10, but another order can reverse its sign. r²SCAN has no unique form for spins that can tilt. On 60 random magnets with small cells, in the DFT code but with smearing, older PAW data and coarser k-meshes, the spin–orbit part in its multicollinear form, which we trust less, differed from the projected form's by a median of 21%, and had the other sign for 6. In the projected form, second variation came within 10% of self-consistent runs for 56 of the 58 of those that had both."}, "notes": ["These values belong to the calculated collinear order, which may well not be the real one, and another order would have others.", "The anisotropy is for 0 K, and includes the dipolar energy. We haven't tested the orbital moments against measurements.", "An element's sites are numbered as they come in the structure.", "The remaining notes are on the crystal's structure and ground state.", "Without a U, r²SCAN+rVV10 can turn an insulating sulfide or selenide with moments into a metal, as r²SCAN did GaV₄S₈ in our tests, though most such metals had no gap in HSE06 either.", "r²SCAN+rVV10 can give a metal moments that are too large, or that the real one lacks, and can choose the wrong order."], "caution": "The crystal's structure or ground state is in some doubt; see the notes after the results.", "structure": {"cell": {"a": 3.41, "c": 12.889}, "sites": [["Nb", "1a", 0, 0, 0], ["V", "1d", "1/3", "2/3", 0.5], ["Se", "2g", 0, 0, 0.3788], ["Se", "2h", "1/3", "2/3", 0.131]], "relaxed_in": "r²SCAN+rVV10", "starting_structure": "a calculated one from the Open Quantum Materials Database"}, "values": {"anisotropy_constant_MJ_per_m3": -2.35, "anisotropy_energy_meV_per_magnetic_atom": -0.95, "easy_plane_at_right_angles_to": "c", "direction_is_clear_of_the_k_point_error": true, "spin_magnetisation_T": 0.17, "orbital_moments_μB": {"spins along c": {"Nb": -0.002, "V": -0.012, "Se1": 0.004}, "spins along a": {"Nb": 0.006, "V": 0.001, "Se1": 0.006}}}, "ground_state": {"method": "r²SCAN+rVV10", "program": "dft", "energy_above_hull_meV_per_atom": 26, "magnetic_order": "ferromagnetic", "kind_of_order_is_decided_in_this_method": false}, "notes_on_the_results": {"notes": ["Spin–orbit coupling is added to the collinear state by second variation. In r²SCAN the spin moments within atomic spheres are Nb 0.52, V 1.10, Se1 −0.11 μB. The magnetic atoms are taken to be those of Nb and V.", "The spins lie in the plane at right angles to c. Along c they cost 0.95 meV per magnetic atom more, so K = −2.35 MJ/m³, to within about 0.10 from the k-points and how they are summed.", "In meV per magnetic atom, the energy along a less that along c is made of −0.86 from spin–orbit coupling in second variation with smearing, −0.08 from removing the smearing and −0.01 from the dipolar fields between the atoms (without a sample's shape). Half the change in each element's spin–orbit energy is Nb −0.46, V −0.05, Se −0.30. That splits what two elements cause together equally between them, and would add up to the first part if second order were exact.", "Orbital moments are means over a site's atoms, projected on orthogonalised (Löwdin) atomic orbitals, in second variation, and positive where parallel to the atom's spin.", "The anisotropy field 2|K|/M would be 34.6 T, but no field, magnetic hardness or energy product is given as a value where μ₀M is under 0.2 T.", "The dipolar part is summed over the spin density of the run without spin–orbit coupling. It leaves out each atom's field on itself, taking an atom to be all the points that lie nearest to it.", "In its projected form, r²SCAN sees the spin density only along the direction that is being tested, so a tilt of the spins away from that direction has no exchange field.", "The finest k-mesh has 9,801 points. The directions' energies are summed on it by tetrahedra, which have no smearing but converge more slowly with the k-mesh. The density, the spin and orbital moments and the elements' shares have a Gaussian smearing of 0.1 eV. The PAW data and the cutoff, of 495 eV, are the defaults of the DFT code.", "The remaining notes are on the crystal's structure and ground state.", "The magnetic order is undecided, since the lowest states are too close to rank with confidence."]}, "run_times": {"this_property": ["r²SCAN single point (6 atoms, 363 k-points, spin-polarised): 13 s on 4 vCPUs (Intel Xeon).", "NumPy and SciPy, dipolar sum over the spin density: 2 s on 4 vCPUs (Intel Xeon).", "r²SCAN single point with force-theorem magnetic anisotropy, continued from the converged state, 2 runs (6 atoms, 363 k-points, spin-polarised): 88 s (2,904-point k-mesh for the non-self-consistent bands) and 4.2 min (9,801-point k-mesh for the non-self-consistent bands) on 4 vCPUs (Intel Xeon).", "Together these used 24 vCPU-minutes."]}}